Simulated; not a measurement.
{"formula": "GeS2", "space_group": "I4_1/acd", "property": "point defect", "of": {"defect": "Ga on Ge's site"}, "method": {"name": "r²SCAN+rVV10 supercell at one k-point, searched from several starting structures in PBEsol, corrected for its size, and set against HSE06's band edges", "program": "VASP 6.6.1, with our DFT code for the band edges and the permittivity, and pydefect 0.10.1 for the correction", "known_error": "Twenty-four acceptors' levels were 0.26 eV from measured ones on average, and mostly too deep, and localised holes were up to 0.8 eV too deep; formation energies were 0.5 eV off for Schottky and Frenkel pairs, nearly all in halides, and a like calculation of neutral oxygen vacancies was 0.8 eV off."}, "notes": ["Charges from +3 to −1 were calculated, in a supercell of 48 atoms whose images lie 11.0 Å apart. There, at one mean-value k-point, away from Γ, VASP relaxed 17 defect structures with PBEsol, and then, with r²SCAN+rVV10, the best at each charge that the defect held. A relaxation stops, often at its first step in the second functional, once it is predicted to gain under 4 meV more in the first or 8 meV in the second, and that gain is counted. One that runs out of steps may have up to 50 meV left. The size correction (after Kumagai and Oba) uses a static permittivity of 6.4 to 6.8 by axis.", "The remaining notes are on the crystal's structure and ground state.", "The gap in r²SCAN+rVV10 is typically 20 to 30% too narrow, by our tests."], "caution": "Some of these results are doubtful; see the notes after them.", "structure": {"origin_choice": 2, "cell": {"a": 11.046, "c": 18.837}, "sites": [["Ge", "32g", 0.0943, 0.1247, 0.3109], ["S", "16d", 0, 0.25, 0.0137], ["S", "16e", 0.2125, 0, 0.25], ["S", "32g", 0.0307, 0.0136, 0.8759]], "relaxed_in": "r²SCAN+rVV10", "starting_structure": "a calculated one from the Materials Project"}, "values": {"host_band_gap_eV": 3.36, "stable_charges": [0, -1], "further_charges_may_be_stable": true, "transition_levels": [{"charges": "0/-1", "above_valence_band_eV": 0.97, "below_conduction_band_eV": 2.38, "kind": "hole localised at the defect"}], "formation_energy_with_fermi_level_at_valence_band_top_eV": {"+3": 1.48, "+2": 1.19, "+1": 1.15, "0": 1.09, "-1": 2.06}, "formation_energy_with_fermi_level_in_mid_gap_eV": 0.38, "growth_for_these_energies": {"favours_the_defect": "most", "chemical_potentials_from_elements_at_0_K_eV": {"Ga": -2.04, "Ge": -1.19}, "in_equilibrium_with": ["elemental S", "solid Ga₂S₃ from the Materials Project"]}, "unpaired_electrons": {"0": 1, "-1": 0}, "capture_of_a_carrier": {"charge_before": 0, "captures": "electron", "zero_phonon_line_eV": 2.39, "relaxation_energy_eV": 0.55, "mean_phonon_energy_meV": 28, "huang_rhys_factor": 19.9, "classical_barrier_to_nonradiative_capture_eV": 1.52, "emission_peak_if_radiative_eV": 1.83, "emission_width_at_300_K_eV": 0.42}}, "ground_state": {"method": "r²SCAN+rVV10", "program": "our DFT code", "energy_above_hull_meV_per_atom": 0, "magnetic_order": "none"}, "notes_on_the_results": {"notes": ["Aligned by the mean electrostatic potential, HSE06's valence-band top lies 0.47 eV below r²SCAN+rVV10's, and its conduction-band bottom 0.31 eV above r²SCAN+rVV10's, whose gap is 2.58 eV with the supercell's settings. Unless it is said below, a deep level stays put while those edges move, so its depth changes by that edge's shift.", "At the level (0/−1) the hole is localised on a pair of S that were 3.71 Å apart. Its energy is taken from the orbital that it empties, in the distorted cell with that orbital filled, since r²SCAN would spread it out, and moves with the valence-band top from r²SCAN to HSE06. It isn't known whether the defect can turn positive, since no starting structure put a second hole into the first one's distortion.", "At a charge of −1, it has 4 S at 2.28 Å, where Ge had 4 S at 2.22 Å. At a charge of 0 the defect has the localised hole. It is shared by two S, which close from 3.71 to 3.29 Å and hold 59% and 24% of its orbital.", "At a charge of +1 it or the atoms near it can rearrange, but the best such structure that was found misses being stable by 0.06 eV where it comes nearest: it has 4 S at 2.20 to 2.50 Å, where Ge had 4 S at 2.22 Å (of which 1 S is now 3.58 Å away), and lies 1.5 Å off the site, and one S atom has moved 1.2 Å off its site, and two S have formed a bond of 2.10 Å.", "At a charge of 0 the defect can capture an electron from the conduction-band bottom, which frees 2.39 eV. The atoms then move, by 3.3 amu^½ Å in mass-weighted distance, and give 0.55 eV to phonons, so the emission peaks at 1.83 eV. Of that relaxation, 0.08 eV is the correction for the cell's size, mostly for the ions' polarisation beyond it. The motion and its forces are only those within the cell. By the forces that set off that motion, the phonons' mean energy is 28 meV, and so the Huang–Rhys factor is 20. That makes the band 0.29 eV wide at half its height in the cold, and 0.42 eV at 300 K. The two states' parabolas cross 1.5 eV up, which is the classical barrier to capture without light. Any error in HSE06's gap passes into these energies. Stiff modes rule the phonons' mean energy, so the Huang–Rhys factor is a lower bound. In our tests in GaN, this method's emission peaks were 0.15 to 0.9 eV too low.", "With the Fermi level less than 1.30 eV below the conduction-band bottom its energy is below zero, so it would form until it had pushed the Fermi level back.", "The size correction reaches 2.2 eV, so the energy at a charge of +3 is less sure. Only the nearest neighbours are listed, so longer bonds may be left out. HSE06 often makes so wide a gap too narrow, by a few tenths of an eV or, in the widest, by over 2 eV, so levels may lie further from one edge or both than is given, and one just inside the true gap may be missed. The edges' error also passes into the formation energies of charged states, and of those with a shallow or localised carrier.", "Another form of this crystal is 2 meV per atom lower, so this one may be unstable to a distortion that this supercell can't hold."]}, "run_times": {"this_property": ["Our DFT code, r²SCAN single point (48 atoms, 2×2×2 k-mesh): 22 s on 4 vCPUs (AMD EPYC).", "Our DFT code, r²SCAN single point (48 atoms, 32 k-points): 20 s on 16 vCPUs (AMD EPYC).", "Our DFT code, r²SCAN single point with band energies, 4 runs (48 atoms): from 15 s (16 k-points, bands at 4 k-points) to 40 s (2×2×2 k-mesh, bands at 31 k-points) on 16 vCPUs (AMD EPYC), summing to 99 s.", "Our DFT code, HSE06 single point with band energies (48 atoms, 9 k-points, bands at 2 k-points): 3.8 min on 32 vCPUs (AMD EPYC).", "Our DFT code, r²SCAN DFPT Γ-point phonons, permittivity and Born charges with their ground state (48 atoms, 16 k-points, further k-points of its own for the field's response): 4.5 min on 16 vCPUs (AMD EPYC).", "pydefect, finite-size charge corrections, 25 runs: 2 to 4 s each on 4 vCPUs, summing to 62 s.", "Its runs, timed or not, include those on the perfect crystal, and any on an element, but not those behind its hull of competing phases."]}}